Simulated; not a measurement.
{"formula": "Rb2PdF6", "space_group": "P6_3mc", "property": "elastic stiffness", "method": {"name": "r²SCAN, from the stresses under strains of about 1% with the atoms relaxed, at 0 K", "program": "dft", "known_error": "In our tests of r²SCAN on semiconductors and insulators without moments, the bulk modulus was typically 6% from the measured one (167 crystals), and the shear modulus 4%, mostly too high (57)."}, "notes": ["The constants are the independent ones, in Voigt's notation, with x along a and y in the plane of a and b.", "The first three moduli are a polycrystal's, as Hill's means of Reuss's and Voigt's bounds, and they give the sound speeds and the Debye temperature. The hydrostatic bulk modulus is a single crystal's, in the limit of zero pressure. The minimum conductivity is Cahill's estimate of what vibrations alone would carry in the same solid fully disordered, at high temperature, and isn't the crystal's.", "An elastically stable crystal can still have unstable vibrations.", "The remaining notes are on the crystal's structure and ground state.", "In our tests on compounds of Rh, Ir, Pd, Pt or Au with oxygen or a halogen, the gap in r²SCAN was typically 30 to 50% narrower than HSE06's, which may itself be too wide."], "structure": {"cell": {"a": 5.972, "c": 9.681}, "sites": [["Rb", "2a", 0, 0, 0], ["Rb", "2b", "1/3", "2/3", 0.2291], ["Pd", "2b", "1/3", "2/3", 0.8476], ["F", "6c", 0.178, 0.822, 0.7385], ["F", "6c", 0.484, 0.516, 0.9626]], "relaxed_in": "r²SCAN", "starting_structure": "a calculated one from the Materials Cloud three-dimensional crystals database, as copied in the data set Massive Atomic Diversity"}, "values": {"bulk_modulus_GPa": 24.8, "shear_modulus_GPa": 12.5, "young_modulus_GPa": 32.1, "poisson_ratio": 0.28, "elastically_stable": true, "elastic_constants_GPa": {"C11": 44.3, "C12": 17.0, "C13": 16.2, "C33": 37.0, "C44": 11.8}, "density_g_per_cm3": 4.35, "hydrostatic_bulk_modulus_GPa": 24.7, "bulk_modulus_bounds_GPa": [24.7, 24.9], "shear_modulus_bounds_GPa": [12.5, 12.5], "universal_anisotropy_index": 0.04, "bulk_over_shear_modulus": 1.99, "young_moduli_along_x_y_z_GPa": [34.6, 34.6, 28.4], "linear_compressibilities_along_x_y_z_per_TPa": [11.9, 11.9, 16.6], "longitudinal_sound_speed_km_per_s": 3.09, "transverse_sound_speed_km_per_s": 1.69, "mean_sound_speed_km_per_s": 1.89, "debye_temperature_K": 220, "minimum_lattice_thermal_conductivity_W_per_m_K": 0.55}, "ground_state": {"method": "r²SCAN", "program": "dft", "energy_above_hull_meV_per_atom": 0, "magnetic_order": "none"}, "run_times": {"this_property": ["r²SCAN relaxation in a fixed cell for the elastic constants, 5 runs (18 atoms, 75 k-points): from 14 s (2 steps) to 74 s (4 steps) on 4 vCPUs, summing to 3.4 min."]}}